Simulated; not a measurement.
{"formula": "Ag2In2Te3Se", "space_group": "C2", "property": "quasiparticle band gap", "method": {"name": "G₀W₀ from r²SCAN with the DFT code's correction for the incomplete basis, without phonons or spin–orbit coupling, but for the values that name the coupling", "program": "The DFT code, with the basis correction from", "known_error": "In our tests on 29 compounds of Ag, G₀W₀ from r²SCAN with the basis correction and the self-energy's diagonal alone missed 16 measured band gaps by 0.2 eV on average (by 7% in the median) and by 0.4 at worst, and was too wide in 4 and too narrow in 12. It lay from 0.27 eV below to 0.70 eV above the 13 measured optical gaps, which excitons can lower, and differed from them by 9% in the median. Spin–orbit coupling was included in those tests."}, "notes": ["For the gap with spin–orbit coupling, each band edge is moved as the coupling moves it in r²SCAN."], "values": {"band_gap_eV": 1.06, "gap_type": "direct", "valence_top_at": "Γ", "conduction_bottom_at": "Γ", "least_direct_gap_eV": 1.06, "numerical_error_eV": 0.26, "quasiparticle_weight_at_valence_top": 0.73, "quasiparticle_weight_at_conduction_bottom": 0.76, "gap_between_the_same_states_in_r²SCAN_eV": 0.52, "gap_between_the_same_states_with_bare_exchange_eV": 5.9, "band_gap_with_spin_orbit_eV": 0.92, "least_direct_gap_with_spin_orbit_eV": 0.92}, "structure": {"cell": {"a": 13.973, "b": 6.412, "c": 6.362, "beta": 116.46}, "sites": [["Ag", "4c", 0.1181, 0, 0.8545], ["In", "4c", 0.1224, 0.4795, 0.381], ["Te", "2a", 0, 0.7389, 0], ["Te", "4c", 0.2502, 0.7359, 0.7578], ["Se", "2b", 0, 0.2462, 0.5]], "relaxed_in": "r²SCAN+rVV10", "starting_structure": "a calculated one from the Open Quantum Materials Database"}, "ground_state": {"method": "r²SCAN+rVV10", "program": "dft", "energy_above_hull_meV_per_atom": 6, "band_gap_eV": 0.49, "band_gap_with_spin_orbit_eV": 0.35, "magnetic_order": "none"}, "notes_on_the_results": {"notes": ["G₀W₀ starts from r²SCAN without rVV10, whose gap on this structure is 0.52 eV.", "On 64 k-points, with the screening and the empty bands cut off at 100 eV, G₀W₀'s gap is an unconverged 0.83 eV between the final edge states. Extrapolating the mesh, from 32 and 64 points, changes that by +0.06 eV. The DFT code's own correction for the incomplete basis, taken from two further runs on that finer mesh, one without it and one with it and with the program's own choice of bands and screening cutoff, changes it by +0.17 eV. The numerical error is about ±0.26 eV, mostly from the basis. The basis's share of that error isn't measured for this crystal, but is taken as 40% of the correction, and at least 0.25 eV.", "The compact d levels of Ag converge very slowly with the basis in GW, so where they form a band edge, the gap rests on the DFT code's correction for that basis, and may be off by a few tenths of an eV.", "As is usual, this G₀W₀ takes only the self-energy's diagonal, and linearises the quasiparticle equation. The weights Z are from the runs without the basis correction.", "The DFT code gives the quasiparticle levels and their correction for the basis, and our own scripts extrapolate them in k-points and interpolate them onto a denser mesh of k-points."]}, "run_times": {"this_property": ["G₀W₀@r²SCAN quasiparticle energies with their ground state (8 atoms, 12 k-points, 643 bands, 100 eV screening cutoff): 54 s on 4 vCPUs (AMD EPYC).", "G₀W₀@r²SCAN quasiparticle energies with their ground state (8 atoms, 32 k-points, 643 bands, 100 eV screening cutoff): 37 s on 16 vCPUs (AMD EPYC).", "G₀W₀@r²SCAN quasiparticle energies with their ground state (8 atoms, 4×4×4 k-mesh, 643 bands, 100 eV screening cutoff): 39 s on 60 vCPUs (AMD EPYC).", "r²SCAN+rVV10 single point with band energies, 3 runs (8 atoms, 96 k-points): from 21 s (bands at 2 k-points) to 24 s (bands at 11 k-points) on 4 vCPUs (AMD EPYC), summing to 69 s.", "G₀W₀@r²SCAN quasiparticle energies without the basis correction, with their ground state (8 atoms, 4×4×4 k-mesh, 643 bands, 100 eV screening cutoff): 9.8 min on 4 vCPUs (Intel Xeon).", "G₀W₀@r²SCAN quasiparticle energies with the basis correction, with their ground state (8 atoms, 4×4×4 k-mesh, 391 bands, 100 eV screening cutoff): 8.1 min on 4 vCPUs (Intel Xeon).", "r²SCAN single point, 2 runs (8 atoms): 12 s (36 k-points) and 19 s (147 k-points) on 4 vCPUs (AMD EPYC).", "r²SCAN single point with band energies (8 atoms, 96 k-points, bands at 141 k-points): 12 s on 16 vCPUs (AMD EPYC).", "r²SCAN single point with band energies, 2 runs (8 atoms, 96 k-points): 18 s (bands at 5 k-points) and 25 s (bands at 2 k-points) on 4 vCPUs (AMD EPYC).", "r²SCAN+SOC single point with band energies (8 atoms, 60 k-points, with a search for the band edges over many further k-points): 35 s on 16 vCPUs (AMD EPYC).", "Together these used 2.4 vCPU-hours."]}}